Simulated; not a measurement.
{"formula": "Co2Fe3Ti(PO4)6", "space_group": "R3", "property": "band gap and magnetic moments under pressure", "method": {"name": "r²SCAN+U (U = 2.3 eV on Co, 2.5 eV on Fe and 1.4 eV on Ti), from cells of slightly less and more volume with the shape and atoms relaxed, at 0 K", "program": "dft", "known_error": "In our tests of r²SCAN on nine mostly stiff crystals without moments, the gap's dE/d ln V was on average 1.0 eV from the measured one and its dE/dP 7 meV per GPa, though a soft crystal's error per GPa can be many times that, and those tests say nothing of a magnet's slopes."}, "notes": ["The remaining notes are on the crystal's structure and ground state.", "In our tests on oxides, the gap in r²SCAN with a U missed measured ones by 0.5 eV on average, and was about as often too wide as too narrow.", "r²SCAN+U can choose the wrong magnetic order, or give one to a crystal that really has none."], "caution": "Some of these results are doubtful; see the notes after them.", "values": {"gap_slope_with_pressure_meV_per_GPa": null, "gap_slope_with_log_volume_eV": null, "least_direct_gap_slope_with_log_volume_eV": null, "log_moment_slope_with_log_volume": -0.24, "hydrostatic_bulk_modulus_GPa": 126}, "structure": {"cell": {"a": 8.56, "c": 20.327}, "sites": [["Co", "3a", 0, 0, -0.0005], ["Co", "3a", 0, 0, 0.4994], ["Fe", "3a", 0, 0, 0.1424], ["Fe", "3a", 0, 0, 0.353], ["Fe", "3a", 0, 0, 0.644], ["Ti", "3a", 0, 0, 0.8547], ["P", "9b", 0.0007, 0.7044, 0.2473], ["P", "9b", 0.0375, 0.369, 0.4152], ["O", "9b", 0.0056, 0.8042, 0.3096], ["O", "9b", 0.0109, 0.1947, 0.809], ["O", "9b", 0.0072, 0.83, 0.9221], ["O", "9b", 0.0209, 0.182, 0.4278], ["O", "9b", 0.1416, 0.6779, 0.8528], ["O", "9b", 0.1434, 0.4612, 0.3538], ["O", "9b", 0.1625, 0.4849, 0.7399], ["O", "9b", 0.1707, 0.684, 0.2376]], "relaxed_in": "r²SCAN+U (U = 2.3 eV on Co, 2.5 eV on Fe and 1.4 eV on Ti)", "starting_structure": "a calculated one from the Materials Project"}, "ground_state": {"method": "r²SCAN+U", "program": "dft", "energy_above_hull_meV_per_atom": 39, "band_gap_eV": 0.25, "magnetic_order": "ferrimagnetic", "kind_of_order_is_decided_in_this_method": false}, "notes_on_the_results": {"notes": ["With 1% less and more volume (steps of 0.01 in ln V), and the shape and atoms relaxed, in the same magnetic order, the pressure changes by +1.34 and −1.17 GPa, which is a bulk modulus of 126 GPa. Each 1% of volume changes a by 0.24% and c by 0.53%.", "The r²SCAN+U gap changes by +275 meV when squeezed and by −184 meV when stretched. Those make no single slope. The squeezed side alone gives a dE/d ln V of −27.49 eV and the stretched side −18.37, and neither counts as a result.", "The least direct gap changes by +285 meV when squeezed and by −176 meV when stretched. Those make no single slope. The squeezed side alone gives a dE/d ln V of −28.52 eV and the stretched side −17.59, and neither counts as a result.", "The integral of the spin density's size, which is 0.59 μB per atom, changes by +0.18% when squeezed and by −0.30% when stretched, so d ln m/d ln V is −0.24. The net moment doesn't change.", "The remaining notes are on the crystal's structure and ground state.", "The magnetic order is undecided, since the runs disagree on how the lowest states rank.", "Against the structure on which the magnetic orders were first compared, the lowest one's relaxation strains the crystal by up to 1.1% and shifts atoms by up to 0.09 Å."]}, "run_times": {"this_property": ["r²SCAN+U relaxation in a fixed cell, 11 runs (36 atoms, 5×5×5 k-mesh, spin-polarised): from 4.7 min (1 step) to 37 min (7 steps) on 16 vCPUs, summing to 3.2 h.", "r²SCAN+U single point with band energies, 3 runs (36 atoms, 5×5×5 k-mesh, spin-polarised): from 7.6 min (bands at 230 k-points) to 11 min (bands at 262 k-points) on 16 vCPUs (Intel Xeon), summing to 26 min.", "Together these used 59 vCPU-hours."]}}